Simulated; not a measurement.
{"formula": "AgPtAuO4", "space_group": "Imma", "property": "band gap", "method": {"name": "HSE06, without phonons or spin–orbit coupling, but for the values that name the coupling", "program": "dft", "known_error": "We have no test on such crystals, and in our tests on nine compounds of Pd, Pt or Ir without moments, none an oxide, fluoride or chloride, HSE06 missed the measured gap by 0.3 eV on average, either way."}, "notes": ["HSE06's band edges were sought on its k-mesh, at points where the ground state's bands lie at or near their edges, and where its own levels pointed to a narrower gap. So a place that symmetry doesn't fix is usually taken from those bands, and is only rough.", "The change that spin–orbit coupling makes to the gap is from HSE06 made self-consistent with it.", "Coordinates of k are in the reciprocal axes of the conventional cell.", "The remaining notes are on the crystal's structure and ground state.", "r²SCAN puts Cu's and Ag's filled d levels too high, so such a compound's gap is typically 0.8 to 1.5 eV too narrow, and can close."], "structure": {"cell": {"a": 5.964, "b": 6.206, "c": 10.301}, "sites": [["Ag", "4e", 0, 0.25, 0.6565], ["Pt", "4a", 0, 0, 0], ["Au", "4c", 0.25, 0.25, 0.25], ["O", "8h", 0, 0.0398, 0.1932], ["O", "8i", 0.2155, 0.25, 0.9841]], "relaxed_in": "r²SCAN", "starting_structure": "a calculated one from the Alexandria database"}, "values": {"band_gap_eV": 0.86, "gap_type": "indirect", "valence_top_at": "near k = (0.17, 0, 0.34)", "conduction_bottom_at": "near k = (0.33, 0.45, 0)", "least_direct_gap_eV": 1.12, "least_direct_gap_at": "near k = (0.2, 0, 0.33)", "band_gap_with_spin_orbit_eV": 0.93, "least_direct_gap_with_spin_orbit_eV": 1.17}, "ground_state": {"method": "r²SCAN", "program": "dft", "energy_above_hull_meV_per_atom": 97, "band_gap_eV": 0.0, "band_gap_with_spin_orbit_eV": 0.0, "magnetic_order": "none"}, "notes_on_the_results": {"notes": ["The structure was relaxed as a metal's, since r²SCAN leaves it no gap."]}, "run_times": {"this_property": ["HSE06 single point with band energies (14 atoms, 75 k-points, bands at 7 k-points): 46 s on 16 vCPUs (AMD EPYC).", "HSE06 single point (14 atoms, 75 k-points): 19 s on 16 vCPUs (AMD EPYC).", "HSE06+SOC single point with band energies (14 atoms, 75 k-points, bands at 3 k-points): 2.3 min on 32 vCPUs (AMD EPYC).", "Together these used 91 vCPU-minutes."]}}